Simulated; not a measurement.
{"formula": "Ti2Co2In", "space_group": "Cmmm", "property": "plasma frequency and Fermi velocity", "method": {"name": "r²SCAN", "program": "The DFT code and BoltzTraP2 26.3.1", "known_error": "In our tests on 28 metals, its plasma frequencies missed the measured ones by 13% in the median and were mostly too high, most of all in the magnets Fe and FeSn, at 1.7 and 2.6 times the measured."}, "notes": ["BoltzTraP2 interpolated the bands from 588 irreducible k-points. The sums over the Fermi surface are at 300 K, without spin–orbit coupling. The plasma frequency is Drude's, unscreened. All electrons are taken to have one mean free path λ, which isn't calculated. Correlations that make electrons heavier are left out.", "These are the figures of the magnetic order that is given, and can change much with that order.", "The remaining notes are on the crystal's structure and ground state.", "r²SCAN puts the magnetic metals Cr, Fe and Co too low in energy beside many of their compounds, so one that has been made can seem unstable, most of all where that element is among its competing phases.", "r²SCAN can give a metal moments that are too large, or that the real one lacks, and can choose the wrong order."], "caution": "The crystal's structure or ground state is in some doubt; see the notes after the results.", "structure": {"cell": {"a": 3.879, "b": 13.448, "c": 2.966}, "sites": [["Ti", "4i", 0, 0.1562, 0], ["Co", "4j", 0, 0.3098, 0.5], ["In", "2c", 0.5, 0, 0.5]], "relaxed_in": "r²SCAN", "starting_structure": "a calculated one from the Alexandria database"}, "values": {"plasma_frequency_eV": 3.73, "rms_fermi_velocity_1e5_m_per_s": 3.77, "resistivity_times_mean_free_path_1e-16_ohm_m2": 14.2, "lowest_plasma_frequency_eV": 1.77, "highest_plasma_frequency_eV": 4.57, "resistivity_times_mean_free_path_along_best_axis_1e-16_ohm_m2": 9.61, "resistivity_times_mean_free_path_along_worst_axis_1e-16_ohm_m2": 48.0}, "ground_state": {"method": "r²SCAN", "program": "dft", "energy_above_hull_meV_per_atom": 118, "magnetic_order": "antiferromagnetic"}, "notes_on_the_results": {"notes": ["The plasma frequency is 4.57 eV along a, 4.22 along c and 1.77 along b, with a root mean square of 3.73. On their own k-mesh, these sums have 0.58 states per eV and atom at the Fermi level.", "The resistivity times λ is 9.61 × 10⁻¹⁶ Ω m² along a, 11.6 along c and 48.0 along b, with a harmonic mean of 14.2.", "The remaining notes are on the crystal's structure and ground state.", "Another structure of this formula, one built by analogy with a form of Ti₂Ni₂In, in space group P4/mbm, lies 23 meV per atom below the crystal."]}, "run_times": {"this_property": ["r²SCAN single point with band energies, 5 runs (10 atoms, 576 k-points, spin-polarised): from 20 s (bands at 98 k-points) to 39 s (bands at 252 k-points) on 16 vCPUs, summing to 2.5 min.", "BoltzTraP2, band interpolation and Boltzmann transport, 3 runs (10 atoms, 16 bands): from 4 s (98 irreducible k-points) to 5 s (588 irreducible k-points) on 4 vCPUs (AMD EPYC), summing to 14 s.", "Together these used 40 vCPU-minutes."]}}